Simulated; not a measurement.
{"formula": "Ag3AuO2", "space_group": "R-3m", "property": "band gap", "method": {"name": "HSE06, without phonons or spin–orbit coupling, but for the values that name the coupling", "program": "dft", "known_error": "In our tests on 80 compounds of Cu or Ag, HSE06 missed the measured gap by 0.35 eV on average, and was usually too narrow."}, "notes": ["HSE06's band edges were sought on its k-mesh, at points where the ground state's bands lie at or near their edges, and where its own levels pointed to a narrower gap. So a place that symmetry doesn't fix is usually taken from those bands, and is only rough.", "The change that spin–orbit coupling makes to the gap is from HSE06 made self-consistent with it.", "Coordinates of k are in the reciprocal axes of the conventional cell."], "structure": {"cell": {"a": 7.059, "c": 7.408}, "sites": [["Ag", "9d", 0.5, 0, 0.5], ["Au", "3b", 0, 0, 0.5], ["O", "6c", 0, 0, 0.2296]], "relaxed_in": "r²SCAN", "starting_structure": "a calculated one, made by putting other elements into a structure from the Materials Project or the Crystallography Open Database and relaxing it with the learned potential PET-OMat"}, "values": {"band_gap_eV": 1.57, "gap_type": "indirect", "valence_top_at": "Γ", "conduction_bottom_at": "near k = (0.12, 0.03, 0)", "least_direct_gap_eV": 1.61, "least_direct_gap_at": "Γ", "band_gap_with_spin_orbit_eV": 1.62, "least_direct_gap_with_spin_orbit_eV": 1.68}, "ground_state": {"method": "r²SCAN", "program": "dft", "energy_above_hull_meV_per_atom": 21, "band_gap_eV": 0.67, "band_gap_with_spin_orbit_eV": 0.73, "magnetic_order": "none"}, "notes_on_the_results": {"notes": ["At their nearest, the two edges' k-points lie 0.14 Å⁻¹ apart."]}, "run_times": {"this_property": ["HSE06 single point with band energies, 2 runs (6 atoms): 8 s (54 k-points, bands at 1 k-point) and 14 s (175 k-points, bands at 2 k-points) on 16 vCPUs (AMD EPYC).", "HSE06+SOC single point with band energies (6 atoms, 54 k-points, bands at 1 k-point): 35 s on 16 vCPUs (AMD EPYC).", "Together these used 15 vCPU-minutes."]}}